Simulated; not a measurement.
{"material": "amorphous Ti₀.₆Ga₀.₄O₁.₈ on 4H-SiC", "family": "amorphous insulators on GaN and silicon carbide", "design": {"channel": "4H-SiC", "host": "Ti", "guest": "Ga", "share": 0.4, "nitrogen": 0}, "what": "one periodic stack of amorphous Ti₀.₆Ga₀.₄O₁.₈ and 4H-SiC(0001), with two interfaces", "formula": "Ga14Ti21C120H24O75Si120", "method": "Quenched from the melt with the learned potential PET-MAD, and partly relaxed in r²SCAN with the channel's inner planes held. The barriers use this stack's line-up, HSE06 edges for the channel, and dielectric-dependent PBE0 edges for the vibrating glass. The channel is two mirrored halves, whose backs are capped with hydrogen and face each other across a gap.", "check_against_measurements": {"summary": "Barriers for holes were compared with 18 photoemission values from three groups, mostly of simple oxides on GaN. A change of insulator within one group's values was 0.63 eV off, against 1.03 eV for predicting no change, but among the metal oxides alone it was hardly better than predicting no change. Barriers for electrons failed the same check (1.6 eV off, no better than no change), and oxynitrides, the interface's own dipole and the other properties are unchecked.", "properties": {"barrier for holes": {"bar": "missed, with an error in a change of 0.63 eV, where 0.5 was allowed and predicting no change gives 1.03", "least_change_taken_as_resolved": "0.65 eV"}}, "failed": {"barrier for electrons": "an error in a change of 1.63 eV, against a bar of 0.50 and 1.60 for predicting no change"}}, "known_limit": "Against 12 measured cases on GaN and SiC, ten of this method's conduction edges were within about 0.8 eV, as often high as low. MgO's was about 3 eV too low, and that of an oxide of Al and Ti 1.5 eV too high. So a change in the barrier for electrons between insulators was no better than predicting none.", "caveats": ["By our own rule, a cell is partly crystallised if its cations' strongest Bragg peak is over half a perfect crystal's. Glassy ones have 0.15 to 0.4 of it, and some lie between.", "The hybrid's gaps of these glasses can miss those of real films by about 2 eV either way. Silica's is 9.9 eV against a measured 8.9 (Afanas'ev and Stesmans, 2000), and MgO's barriers on GaN are 2.3 eV for holes and 0.1 for electrons, against a measured 1.2 and 2.8 (Supardan and colleagues, 2019)."], "quench_ps": 13.8, "partly_crystallised": false, "strongest_bragg_peak_of_the_cations": 0.239, "barriers_ev": {"electrons": -0.037, "holes": 2.058}, "r2scan_gap_at_one_k_point_ev": 1.833, "largest_force_left_ev_angstrom": 0.103, "structure_from_learned_potential": {"lattice_angstrom": [[9.228, 5.328, 0.0], [-9.228, 5.328, 0.0], [0.0, 0.0, 45.125]], "sites_fractional": [["Si", 0.9942, 0.4959, 0.6069], ["Si", 0.16, 0.8287, 0.6079], ["Si", 0.9967, 0.0004, 0.6084], ["Si", 0.1656, 0.3367, 0.6074], ["Si", 0.3282, 0.665, 0.607], ["Si", 0.3268, 0.1651, 0.6072], ["Si", 0.4948, 0.4985, 0.607], ["Si", 0.6621, 0.8341, 0.6074], ["Si", 0.4942, 0.0, 0.6075], ["Si", 0.6602, 0.3316, 0.6062], ["Si", 0.8269, 0.6673, 0.6078], ["Si", 0.8287, 0.1674, 0.6081], ["C", 0.1606, 0.6636, 0.5929], ["C", 0.3271, 0.9978, 0.5938], ["C", 0.1617, 0.1661, 0.5938], ["C", 0.3317, 0.5008, 0.5926], ["C", 0.4964, 0.834, 0.5937], ["C", 0.4943, 0.3314, 0.5929], ["C", 0.6616, 0.6668, 0.5934], ["C", 0.8304, 0.0007, 0.5942], ["C", 0.6624, 0.1658, 0.5932], ["C", 0.8286, 0.5002, 0.5938], ["C", 0.9952, 0.833, 0.5941], ["C", 0.9958, 0.3312, 0.5934], ["Si", 0.1655, 0.666, 0.5515], ["Si", 0.3322, 0.9995, 0.5518], ["Si", 0.1656, 0.1663, 0.5518], ["Si", 0.3332, 0.5002, 0.5514], ["Si", 0.4995, 0.8335, 0.5518], ["Si", 0.4988, 0.3328, 0.5514], ["Si", 0.6657, 0.6668, 0.5517], ["Si", 0.8331, 0.0004, 0.552], ["Si", 0.666, 0.1664, 0.5516], ["Si", 0.8328, 0.5004, 0.5517], ["Si", 0.9992, 0.8332, 0.552], ["Si", 0.9993, 0.3328, 0.5517], ["C", 0.1667, 0.5, 0.5377], ["C", 0.3333, 0.8333, 0.5377], ["C", 0.1667, 1.0, 0.5377], ["C", 0.3333, 0.3333, 0.5377], ["C", 0.5, 0.6667, 0.5377], ["C", 0.5, 0.1667, 0.5377], ["C", 0.6667, 0.5, 0.5377], ["C", 0.8333, 0.8333, 0.5377], ["C", 0.6667, 1.0, 0.5377], ["C", 0.8333, 0.3333, 0.5377], ["C", 0.0, 0.6667, 0.5377], ["C", 0.0, 0.1667, 0.5377], ["Si", 0.1667, 0.5, 0.4957], ["Si", 0.3333, 0.8333, 0.4957], ["Si", 0.1667, 1.0, 0.4957], ["Si", 0.3333, 0.3333, 0.4957], ["Si", 0.5, 0.6667, 0.4957], ["Si", 0.5, 0.1667, 0.4957], ["Si", 0.6667, 0.5, 0.4957], ["Si", 0.8333, 0.8333, 0.4957], ["Si", 0.6667, 1.0, 0.4957], ["Si", 0.8333, 0.3333, 0.4957], ["Si", 0.0, 0.6667, 0.4957], ["Si", 0.0, 0.1667, 0.4957], ["C", 0.1667, 0.6667, 0.4817], ["C", 0.3333, 0.0, 0.4817], ["C", 0.1667, 0.1667, 0.4817], ["C", 0.3333, 0.5, 0.4817], ["C", 0.5, 0.8333, 0.4817], ["C", 0.5, 0.3333, 0.4817], ["C", 0.6667, 0.6667, 0.4817], ["C", 0.8333, 0.0, 0.4817], ["C", 0.6667, 0.1667, 0.4817], ["C", 0.8333, 0.5, 0.4817], ["C", 0.0, 0.8333, 0.4817], ["C", 0.0, 0.3333, 0.4817], ["Si", 0.1667, 0.6667, 0.4399], ["Si", 0.3333, 0.0, 0.4399], ["Si", 0.1667, 0.1667, 0.4399], ["Si", 0.3333, 0.5, 0.4399], ["Si", 0.5, 0.8333, 0.4399], ["Si", 0.5, 0.3333, 0.4399], ["Si", 0.6667, 0.6667, 0.4399], ["Si", 0.8333, 0.0, 0.4399], ["Si", 0.6667, 0.1667, 0.4399], ["Si", 0.8333, 0.5, 0.4399], ["Si", 0.0, 0.8333, 0.4399], ["Si", 0.0, 0.3333, 0.4399], ["C", 1.0, 0.5, 0.4261], ["C", 0.1667, 0.8333, 0.4261], ["C", 0.0, 0.0, 0.4261], ["C", 0.1667, 0.3333, 0.4261], ["C", 0.3333, 0.6667, 0.4261], ["C", 0.3333, 0.1667, 0.4261], ["C", 0.5, 0.5, 0.4261], ["C", 0.6667, 0.8333, 0.4261], ["C", 0.5, 1.0, 0.4261], ["C", 0.6667, 0.3333, 0.4261], ["C", 0.8333, 0.6667, 0.4261], ["C", 0.8333, 0.1667, 0.4261], ["Si", 1.0, 0.5, 0.3841], ["Si", 0.1667, 0.8333, 0.3841], ["Si", 0.0, 0.0, 0.3841], ["Si", 0.1667, 0.3333, 0.3841], ["Si", 0.3333, 0.6667, 0.3841], ["Si", 0.3333, 0.1667, 0.3841], ["Si", 0.5, 0.5, 0.3841], ["Si", 0.6667, 0.8333, 0.3841], ["Si", 0.5, 1.0, 0.3841], ["Si", 0.6667, 0.3333, 0.3841], ["Si", 0.8333, 0.6667, 0.3841], ["Si", 0.8333, 0.1667, 0.3841], ["C", 0.1667, 0.6667, 0.3701], ["C", 0.3333, 0.0, 0.3701], ["C", 0.1667, 0.1667, 0.3701], ["C", 0.3333, 0.5, 0.3701], ["C", 0.5, 0.8333, 0.3701], ["C", 0.5, 0.3333, 0.3701], ["C", 0.6667, 0.6667, 0.3701], ["C", 0.8333, 0.0, 0.3701], ["C", 0.6667, 0.1667, 0.3701], ["C", 0.8333, 0.5, 0.3701], ["C", 0.0, 0.8333, 0.3701], ["C", 0.0, 0.3333, 0.3701], ["H", 0.1667, 0.6667, 0.3464], ["H", 0.3333, 0.0, 0.3464], ["H", 0.1667, 0.1667, 0.3464], ["H", 0.3333, 0.5, 0.3464], ["H", 0.5, 0.8333, 0.3464], ["H", 0.5, 0.3333, 0.3464], ["H", 0.6667, 0.6667, 0.3464], ["H", 0.8333, 0.0, 0.3464], ["H", 0.6667, 0.1667, 0.3464], ["H", 0.8333, 0.5, 0.3464], ["H", 0.0, 0.8333, 0.3464], ["H", 0.0, 0.3333, 0.3464], ["Si", 0.9971, 0.4984, 0.0016], ["Si", 0.1632, 0.8295, 0.9986], ["Si", 0.0012, 0.0028, 0.0004], ["Si", 0.1644, 0.3377, 0.9977], ["Si", 0.3353, 0.672, 0.9984], ["Si", 0.3348, 0.1663, 0.9989], ["Si", 0.5042, 0.5016, 0.999], ["Si", 0.6672, 0.8334, 0.9982], ["Si", 0.5033, 0.0018, 0.0009], ["Si", 0.6675, 0.3348, 0.0029], ["Si", 0.8368, 0.6716, 0.0009], ["Si", 0.8352, 0.1689, 0.0018], ["C", 0.166, 0.6666, 0.0135], ["C", 0.3318, 0.9975, 0.0126], ["C", 0.1692, 0.1713, 0.0122], ["C", 0.3351, 0.5023, 0.0116], ["C", 0.5022, 0.8351, 0.0136], ["C", 0.4991, 0.3325, 0.014], ["C", 0.6684, 0.6685, 0.0138], ["C", 0.8336, 0.0005, 0.0136], ["C", 0.6679, 0.1685, 0.0152], ["C", 0.8329, 0.5028, 0.0148], ["C", 0.0026, 0.8363, 0.014], ["C", 0.0011, 0.3344, 0.0149], ["Si", 0.167, 0.667, 0.0555], ["Si", 0.3326, 0.9991, 0.0553], ["Si", 0.1674, 0.1681, 0.0551], ["Si", 0.3335, 0.5004, 0.0547], ["Si", 0.5004, 0.8333, 0.0555], ["Si", 0.4993, 0.3331, 0.0559], ["Si", 0.6667, 0.6672, 0.0555], ["Si", 0.8331, 0.9996, 0.0556], ["Si", 0.6668, 0.1668, 0.0566], ["Si", 0.8332, 0.5007, 0.0565], ["Si", 0.0006, 0.8338, 0.0559], ["Si", 0.0008, 0.3336, 0.0562], ["C", 0.1667, 0.5, 0.0696], ["C", 0.3333, 0.8333, 0.0696], ["C", 0.1667, 1.0, 0.0696], ["C", 0.3333, 0.3333, 0.0696], ["C", 0.5, 0.6667, 0.0696], ["C", 0.5, 0.1667, 0.0696], ["C", 0.6667, 0.5, 0.0696], ["C", 0.8333, 0.8333, 0.0696], ["C", 0.6667, 1.0, 0.0696], ["C", 0.8333, 0.3333, 0.0696], ["C", 0.0, 0.6667, 0.0696], ["C", 0.0, 0.1667, 0.0696], ["Si", 0.1667, 0.5, 0.1116], ["Si", 0.3333, 0.8333, 0.1116], ["Si", 0.1667, 1.0, 0.1116], ["Si", 0.3333, 0.3333, 0.1116], ["Si", 0.5, 0.6667, 0.1116], ["Si", 0.5, 0.1667, 0.1116], ["Si", 0.6667, 0.5, 0.1116], ["Si", 0.8333, 0.8333, 0.1116], ["Si", 0.6667, 1.0, 0.1116], ["Si", 0.8333, 0.3333, 0.1116], ["Si", 0.0, 0.6667, 0.1116], ["Si", 0.0, 0.1667, 0.1116], ["C", 0.1667, 0.6667, 0.1256], ["C", 0.3333, 0.0, 0.1256], ["C", 0.1667, 0.1667, 0.1256], ["C", 0.3333, 0.5, 0.1256], ["C", 0.5, 0.8333, 0.1256], ["C", 0.5, 0.3333, 0.1256], ["C", 0.6667, 0.6667, 0.1256], ["C", 0.8333, 0.0, 0.1256], ["C", 0.6667, 0.1667, 0.1256], ["C", 0.8333, 0.5, 0.1256], ["C", 0.0, 0.8333, 0.1256], ["C", 0.0, 0.3333, 0.1256], ["Si", 0.1667, 0.6667, 0.1674], ["Si", 0.3333, 0.0, 0.1674], ["Si", 0.1667, 0.1667, 0.1674], ["Si", 0.3333, 0.5, 0.1674], ["Si", 0.5, 0.8333, 0.1674], ["Si", 0.5, 0.3333, 0.1674], ["Si", 0.6667, 0.6667, 0.1674], ["Si", 0.8333, 0.0, 0.1674], ["Si", 0.6667, 0.1667, 0.1674], ["Si", 0.8333, 0.5, 0.1674], ["Si", 0.0, 0.8333, 0.1674], ["Si", 0.0, 0.3333, 0.1674], ["C", 1.0, 0.5, 0.1812], ["C", 0.1667, 0.8333, 0.1812], ["C", 0.0, 0.0, 0.1812], ["C", 0.1667, 0.3333, 0.1812], ["C", 0.3333, 0.6667, 0.1812], ["C", 0.3333, 0.1667, 0.1812], ["C", 0.5, 0.5, 0.1812], ["C", 0.6667, 0.8333, 0.1812], ["C", 0.5, 1.0, 0.1812], ["C", 0.6667, 0.3333, 0.1812], ["C", 0.8333, 0.6667, 0.1812], ["C", 0.8333, 0.1667, 0.1812], ["Si", 1.0, 0.5, 0.2232], ["Si", 0.1667, 0.8333, 0.2232], ["Si", 0.0, 0.0, 0.2232], ["Si", 0.1667, 0.3333, 0.2232], ["Si", 0.3333, 0.6667, 0.2232], ["Si", 0.3333, 0.1667, 0.2232], ["Si", 0.5, 0.5, 0.2232], ["Si", 0.6667, 0.8333, 0.2232], ["Si", 0.5, 1.0, 0.2232], ["Si", 0.6667, 0.3333, 0.2232], ["Si", 0.8333, 0.6667, 0.2232], ["Si", 0.8333, 0.1667, 0.2232], ["C", 0.1667, 0.6667, 0.2372], ["C", 0.3333, 0.0, 0.2372], ["C", 0.1667, 0.1667, 0.2372], ["C", 0.3333, 0.5, 0.2372], ["C", 0.5, 0.8333, 0.2372], ["C", 0.5, 0.3333, 0.2372], ["C", 0.6667, 0.6667, 0.2372], ["C", 0.8333, 0.0, 0.2372], ["C", 0.6667, 0.1667, 0.2372], ["C", 0.8333, 0.5, 0.2372], ["C", 0.0, 0.8333, 0.2372], ["C", 0.0, 0.3333, 0.2372], ["H", 0.1667, 0.6667, 0.2609], ["H", 0.3333, 0.0, 0.2609], ["H", 0.1667, 0.1667, 0.2609], ["H", 0.3333, 0.5, 0.2609], ["H", 0.5, 0.8333, 0.2609], ["H", 0.5, 0.3333, 0.2609], ["H", 0.6667, 0.6667, 0.2609], ["H", 0.8333, 0.0, 0.2609], ["H", 0.6667, 0.1667, 0.2609], ["H", 0.8333, 0.5, 0.2609], ["H", 0.0, 0.8333, 0.2609], ["H", 0.0, 0.3333, 0.2609], ["O", 0.3885, 0.5512, 0.6972], ["O", 0.6968, 0.4882, 0.9081], ["O", 0.6946, 0.6564, 0.6954], ["Ti", 0.6765, 0.4977, 0.6703], ["O", 0.1296, 0.9403, 0.7539], ["O", 0.909, 0.6458, 0.7324], ["O", 0.9884, 0.9083, 0.696], ["O", 0.3435, 0.1606, 0.9625], ["O", 0.669, 0.8471, 0.644], ["O", 0.6693, 0.9581, 0.9054], ["Ti", 0.5406, 0.477, 0.8911], ["Ti", 0.3228, 0.6785, 0.7198], ["O", 0.8114, 0.4638, 0.6872], ["O", 0.3177, 0.6628, 0.6426], ["Ti", 0.6748, 0.1797, 0.9458], ["O", 0.0991, 0.7617, 0.8622], ["Ga", 0.0607, 0.731, 0.8224], ["Ga", 0.9633, 0.0411, 0.7753], ["O", 0.3213, 0.1639, 0.6437], ["O", 0.4546, 0.1033, 0.7639], ["O", 0.5102, 0.3495, 0.6874], ["O", 0.2381, 0.8825, 0.8055], ["Ga", 0.8756, 0.1428, 0.8206], ["O", 0.1663, 0.998, 0.9121], ["Ti", 0.9623, 0.8283, 0.7343], ["Ti", 0.7004, 0.1162, 0.8882], ["O", 0.5807, 0.5199, 0.85], ["O", 0.3929, 0.6629, 0.8457], ["O", 0.495, 0.8479, 0.7969], ["Ti", 0.3589, 0.7965, 0.8255], ["O", 0.9794, 0.4856, 0.9656], ["O", 0.6011, 0.6589, 0.802], ["Ti", 0.5386, 0.3012, 0.768], ["O", 0.5618, 0.1529, 0.9114], ["O", 0.8907, 0.6969, 0.8101], ["Ti", 0.8105, 0.8449, 0.6731], ["O", 0.3248, 0.2383, 0.792], ["O", 0.2976, 0.4844, 0.7954], ["O", 0.6557, 0.3333, 0.6426], ["Ti", 0.0207, 0.3879, 0.9381], ["O", 0.9943, 0.9943, 0.6453], ["Ga", 0.6735, 0.8051, 0.9234], ["O", 0.1298, 0.5484, 0.9181], ["Ti", 0.3615, 0.1257, 0.9241], ["O", 0.0288, 0.0902, 0.8152], ["Ti", 0.8727, 0.4568, 0.7299], ["O", 0.4674, 0.4174, 0.7474], ["Ga", 0.2846, 0.3545, 0.7654], ["O", 0.8317, 0.1811, 0.9655], ["O", 0.0879, 0.1996, 0.7531], ["Ti", 0.2901, 0.9324, 0.7666], ["O", 0.6339, 0.3911, 0.8003], ["O", 0.0029, 0.9967, 0.9641], ["Ga", 0.0872, 0.305, 0.7189], ["O", 0.1872, 0.245, 0.6933], ["O", 0.8058, 0.6675, 0.6441], ["Ti", 0.1113, 0.4784, 0.7877], ["O", 0.1502, 0.812, 0.6438], ["O", 0.9926, 0.4898, 0.6436], ["O", 0.1566, 0.6267, 0.8143], ["O", 0.8562, 0.8277, 0.9151], ["O", 0.5259, 0.4982, 0.9634], ["Ti", 0.0078, 0.8768, 0.9371], ["Ga", 0.8347, 0.3126, 0.6704], ["Ga", 0.2373, 0.7311, 0.9361], ["O", 0.6676, 0.8323, 0.9628], ["O", 0.3105, 0.0543, 0.6927], ["O", 0.2898, 0.3535, 0.8471], ["O", 0.3207, 0.8883, 0.9114], ["O", 0.5363, 0.725, 0.7446], ["O", 0.1386, 0.3432, 0.9616], ["O", 0.1774, 0.3499, 0.6427], ["Ga", 0.7062, 0.5695, 0.8169], ["O", 0.9358, 0.3268, 0.7064], ["Ga", 0.6894, 0.5136, 0.9471], ["O", 0.2934, 0.7806, 0.7491], ["Ga", 0.1528, 0.0663, 0.6758], ["O", 0.8406, 0.2581, 0.9137], ["O", 0.5253, 0.027, 0.9646], ["Ti", 0.2497, 0.9187, 0.8755], ["O", 0.4961, 0.491, 0.6435], ["O", 0.7838, 0.0186, 0.7889], ["O", 0.8199, 0.1709, 0.6443], ["O", 0.5431, 0.6308, 0.9063], ["Ga", 0.5367, 0.5785, 0.7223], ["Ga", 0.3278, 0.4059, 0.6692], ["O", 0.6919, 0.3533, 0.7428], ["O", 0.1447, 0.8151, 0.9614], ["Ti", 0.6296, 0.814, 0.7791], ["Ti", 0.4164, 0.5288, 0.8293], ["O", 0.4064, 0.9262, 0.8542], ["O", 0.2149, 0.4685, 0.7426], ["O", 0.6347, 0.1496, 0.6878], ["O", 0.4933, 0.0079, 0.6437], ["O", 0.4029, 0.2877, 0.9057], ["O", 0.9894, 0.3249, 0.8073], ["O", 0.3384, 0.6917, 0.963], ["O", 0.4593, 0.842, 0.696], ["O", 0.9864, 0.4819, 0.761], ["Ti", 0.2273, 0.1826, 0.8281], ["Ti", 0.6045, 0.9677, 0.675], ["O", 0.257, 0.0721, 0.8531], ["O", 0.6742, 0.3382, 0.9649], ["O", 0.1636, 0.6294, 0.6989], ["O", 0.8466, 0.6735, 0.964], ["Ti", 0.4715, 0.1648, 0.6737], ["Ga", 0.1582, 0.6571, 0.6598], ["O", 0.8395, 0.8634, 0.7569], ["O", 0.7601, 0.9524, 0.693], ["O", 0.7708, 0.1314, 0.8519]]}, "structure_after_r2scan": {"lattice_angstrom": [[9.228, 5.328, 0.0], [-9.228, 5.328, 0.0], [0.0, 0.0, 45.125]], "sites_fractional": [["Si", 0.0005, 0.4987, 0.6064], ["Si", 0.1641, 0.831, 0.6078], ["Si", 0.9996, 0.0001, 0.6083], ["Si", 0.1706, 0.3376, 0.608], ["Si", 0.3336, 0.6668, 0.6069], ["Si", 0.3304, 0.1659, 0.6072], ["Si", 0.4999, 0.4996, 0.607], ["Si", 0.6664, 0.8345, 0.6073], ["Si", 0.4986, 0.0005, 0.6075], ["Si", 0.663, 0.3314, 0.606], ["Si", 0.8307, 0.6671, 0.6075], ["Si", 0.8326, 0.1687, 0.6081], ["C", 0.1655, 0.6661, 0.593], ["C", 0.3313, 0.9991, 0.594], ["C", 0.1647, 0.1667, 0.5941], ["C", 0.3354, 0.5017, 0.593], ["C", 0.5005, 0.8348, 0.5938], ["C", 0.4974, 0.332, 0.5929], ["C", 0.6657, 0.6675, 0.5934], ["C", 0.8338, 0.0018, 0.5944], ["C", 0.6659, 0.1663, 0.5933], ["C", 0.8326, 0.5002, 0.594], ["C", 0.9985, 0.8333, 0.5941], ["C", 0.0003, 0.3325, 0.5938], ["Si", 0.1663, 0.6665, 0.5514], ["Si", 0.3329, 0.9997, 0.5518], ["Si", 0.166, 0.1665, 0.5519], ["Si", 0.3338, 0.5002, 0.5515], ["Si", 0.5002, 0.8336, 0.5517], ["Si", 0.499, 0.3328, 0.5513], ["Si", 0.6662, 0.6668, 0.5516], ["Si", 0.8337, 0.0006, 0.552], ["Si", 0.6665, 0.1663, 0.5515], ["Si", 0.8333, 0.5003, 0.5516], ["Si", 0.9997, 0.8333, 0.5519], ["Si", 0.0001, 0.3328, 0.5518], ["C", 0.1667, 0.5, 0.5377], ["C", 0.3333, 0.8333, 0.5377], ["C", 0.1667, 1.0, 0.5377], ["C", 0.3333, 0.3333, 0.5377], ["C", 0.5, 0.6667, 0.5377], ["C", 0.5, 0.1667, 0.5377], ["C", 0.6667, 0.5, 0.5377], ["C", 0.8333, 0.8333, 0.5377], ["C", 0.6667, 1.0, 0.5377], ["C", 0.8333, 0.3333, 0.5377], ["C", 0.0, 0.6667, 0.5377], ["C", 0.0, 0.1667, 0.5377], ["Si", 0.1667, 0.5, 0.4957], ["Si", 0.3333, 0.8333, 0.4957], ["Si", 0.1667, 1.0, 0.4957], ["Si", 0.3333, 0.3333, 0.4957], ["Si", 0.5, 0.6667, 0.4957], ["Si", 0.5, 0.1667, 0.4957], ["Si", 0.6667, 0.5, 0.4957], ["Si", 0.8333, 0.8333, 0.4957], ["Si", 0.6667, 1.0, 0.4957], ["Si", 0.8333, 0.3333, 0.4957], ["Si", 0.0, 0.6667, 0.4957], ["Si", 0.0, 0.1667, 0.4957], ["C", 0.1667, 0.6667, 0.4817], ["C", 0.3333, 0.0, 0.4817], ["C", 0.1667, 0.1667, 0.4817], ["C", 0.3333, 0.5, 0.4817], ["C", 0.5, 0.8333, 0.4817], ["C", 0.5, 0.3333, 0.4817], ["C", 0.6667, 0.6667, 0.4817], ["C", 0.8333, 0.0, 0.4817], ["C", 0.6667, 0.1667, 0.4817], ["C", 0.8333, 0.5, 0.4817], ["C", 0.0, 0.8333, 0.4817], ["C", 0.0, 0.3333, 0.4817], ["Si", 0.1667, 0.6667, 0.4399], ["Si", 0.3333, 0.0, 0.4399], ["Si", 0.1667, 0.1667, 0.4399], ["Si", 0.3333, 0.5, 0.4399], ["Si", 0.5, 0.8333, 0.4399], ["Si", 0.5, 0.3333, 0.4399], ["Si", 0.6667, 0.6667, 0.4399], ["Si", 0.8333, 0.0, 0.4399], ["Si", 0.6667, 0.1667, 0.4399], ["Si", 0.8333, 0.5, 0.4399], ["Si", 0.0, 0.8333, 0.4399], ["Si", 0.0, 0.3333, 0.4399], ["C", 1.0, 0.5, 0.4261], ["C", 0.1667, 0.8333, 0.4261], ["C", 0.0, 0.0, 0.4261], ["C", 0.1667, 0.3333, 0.4261], ["C", 0.3333, 0.6667, 0.4261], ["C", 0.3333, 0.1667, 0.4261], ["C", 0.5, 0.5, 0.4261], ["C", 0.6667, 0.8333, 0.4261], ["C", 0.5, 1.0, 0.4261], ["C", 0.6667, 0.3333, 0.4261], ["C", 0.8333, 0.6667, 0.4261], ["C", 0.8333, 0.1667, 0.4261], ["Si", 1.0, 0.5, 0.3841], ["Si", 0.1667, 0.8333, 0.3841], ["Si", 0.0, 0.0, 0.3841], ["Si", 0.1667, 0.3333, 0.3841], ["Si", 0.3333, 0.6667, 0.3841], ["Si", 0.3333, 0.1667, 0.3841], ["Si", 0.5, 0.5, 0.3841], ["Si", 0.6667, 0.8333, 0.3841], ["Si", 0.5, 1.0, 0.3841], ["Si", 0.6667, 0.3333, 0.3841], ["Si", 0.8333, 0.6667, 0.3841], ["Si", 0.8333, 0.1667, 0.3841], ["C", 0.1667, 0.6667, 0.3701], ["C", 0.3333, 0.0, 0.3701], ["C", 0.1667, 0.1667, 0.3701], ["C", 0.3333, 0.5, 0.3701], ["C", 0.5, 0.8333, 0.3701], ["C", 0.5, 0.3333, 0.3701], ["C", 0.6667, 0.6667, 0.3701], ["C", 0.8333, 0.0, 0.3701], ["C", 0.6667, 0.1667, 0.3701], ["C", 0.8333, 0.5, 0.3701], ["C", 0.0, 0.8333, 0.3701], ["C", 0.0, 0.3333, 0.3701], ["H", 0.1667, 0.6667, 0.3464], ["H", 0.3333, 0.0, 0.3464], ["H", 0.1667, 0.1667, 0.3464], ["H", 0.3333, 0.5, 0.3464], ["H", 0.5, 0.8333, 0.3464], ["H", 0.5, 0.3333, 0.3464], ["H", 0.6667, 0.6667, 0.3464], ["H", 0.8333, 0.0, 0.3464], ["H", 0.6667, 0.1667, 0.3464], ["H", 0.8333, 0.5, 0.3464], ["H", 0.0, 0.8333, 0.3464], ["H", 0.0, 0.3333, 0.3464], ["Si", 0.9959, 0.4955, 0.0016], ["Si", 0.1632, 0.8258, 0.9985], ["Si", 0.0019, 0.0001, 0.0004], ["Si", 0.1608, 0.3328, 0.9981], ["Si", 0.3336, 0.666, 0.9992], ["Si", 0.3343, 0.1662, 0.9994], ["Si", 0.5035, 0.4995, 0.9992], ["Si", 0.6672, 0.8316, 0.9984], ["Si", 0.5016, 0.9984, 0.0002], ["Si", 0.6654, 0.3307, 0.0022], ["Si", 0.8356, 0.6689, 0.0008], ["Si", 0.8319, 0.1668, 0.0009], ["C", 0.1651, 0.6635, 0.0137], ["C", 0.331, 0.996, 0.0122], ["C", 0.1677, 0.1685, 0.0126], ["C", 0.3332, 0.4976, 0.0119], ["C", 0.501, 0.832, 0.0134], ["C", 0.4991, 0.3311, 0.0142], ["C", 0.6679, 0.6671, 0.0139], ["C", 0.8341, 0.9998, 0.013], ["C", 0.6657, 0.1654, 0.015], ["C", 0.8313, 0.4997, 0.0145], ["C", 0.0021, 0.8335, 0.0138], ["C", 0.9983, 0.3314, 0.0149], ["Si", 0.1666, 0.6664, 0.0556], ["Si", 0.3325, 0.9987, 0.0551], ["Si", 0.167, 0.1676, 0.0552], ["Si", 0.3332, 0.4993, 0.0548], ["Si", 0.5003, 0.8329, 0.0553], ["Si", 0.4995, 0.3328, 0.0559], ["Si", 0.6666, 0.6669, 0.0555], ["Si", 0.8333, 0.9998, 0.0554], ["Si", 0.6664, 0.1664, 0.0564], ["Si", 0.8327, 0.4999, 0.0562], ["Si", 0.0005, 0.8333, 0.0558], ["Si", 0.0, 0.3329, 0.0561], ["C", 0.1667, 0.5, 0.0696], ["C", 0.3333, 0.8333, 0.0696], ["C", 0.1667, 1.0, 0.0696], ["C", 0.3333, 0.3333, 0.0696], ["C", 0.5, 0.6667, 0.0696], ["C", 0.5, 0.1667, 0.0696], ["C", 0.6667, 0.5, 0.0696], ["C", 0.8333, 0.8333, 0.0696], ["C", 0.6667, 1.0, 0.0696], ["C", 0.8333, 0.3333, 0.0696], ["C", 0.0, 0.6667, 0.0696], ["C", 0.0, 0.1667, 0.0696], ["Si", 0.1667, 0.5, 0.1116], ["Si", 0.3333, 0.8333, 0.1116], ["Si", 0.1667, 1.0, 0.1116], ["Si", 0.3333, 0.3333, 0.1116], ["Si", 0.5, 0.6667, 0.1116], ["Si", 0.5, 0.1667, 0.1116], ["Si", 0.6667, 0.5, 0.1116], ["Si", 0.8333, 0.8333, 0.1116], ["Si", 0.6667, 1.0, 0.1116], ["Si", 0.8333, 0.3333, 0.1116], ["Si", 0.0, 0.6667, 0.1116], ["Si", 0.0, 0.1667, 0.1116], ["C", 0.1667, 0.6667, 0.1256], ["C", 0.3333, 0.0, 0.1256], ["C", 0.1667, 0.1667, 0.1256], ["C", 0.3333, 0.5, 0.1256], ["C", 0.5, 0.8333, 0.1256], ["C", 0.5, 0.3333, 0.1256], ["C", 0.6667, 0.6667, 0.1256], ["C", 0.8333, 0.0, 0.1256], ["C", 0.6667, 0.1667, 0.1256], ["C", 0.8333, 0.5, 0.1256], ["C", 0.0, 0.8333, 0.1256], ["C", 0.0, 0.3333, 0.1256], ["Si", 0.1667, 0.6667, 0.1674], ["Si", 0.3333, 0.0, 0.1674], ["Si", 0.1667, 0.1667, 0.1674], ["Si", 0.3333, 0.5, 0.1674], ["Si", 0.5, 0.8333, 0.1674], ["Si", 0.5, 0.3333, 0.1674], ["Si", 0.6667, 0.6667, 0.1674], ["Si", 0.8333, 0.0, 0.1674], ["Si", 0.6667, 0.1667, 0.1674], ["Si", 0.8333, 0.5, 0.1674], ["Si", 0.0, 0.8333, 0.1674], ["Si", 0.0, 0.3333, 0.1674], ["C", 1.0, 0.5, 0.1812], ["C", 0.1667, 0.8333, 0.1812], ["C", 0.0, 0.0, 0.1812], ["C", 0.1667, 0.3333, 0.1812], ["C", 0.3333, 0.6667, 0.1812], ["C", 0.3333, 0.1667, 0.1812], ["C", 0.5, 0.5, 0.1812], ["C", 0.6667, 0.8333, 0.1812], ["C", 0.5, 1.0, 0.1812], ["C", 0.6667, 0.3333, 0.1812], ["C", 0.8333, 0.6667, 0.1812], ["C", 0.8333, 0.1667, 0.1812], ["Si", 1.0, 0.5, 0.2232], ["Si", 0.1667, 0.8333, 0.2232], ["Si", 0.0, 0.0, 0.2232], ["Si", 0.1667, 0.3333, 0.2232], ["Si", 0.3333, 0.6667, 0.2232], ["Si", 0.3333, 0.1667, 0.2232], ["Si", 0.5, 0.5, 0.2232], ["Si", 0.6667, 0.8333, 0.2232], ["Si", 0.5, 1.0, 0.2232], ["Si", 0.6667, 0.3333, 0.2232], ["Si", 0.8333, 0.6667, 0.2232], ["Si", 0.8333, 0.1667, 0.2232], ["C", 0.1667, 0.6667, 0.2372], ["C", 0.3333, 0.0, 0.2372], ["C", 0.1667, 0.1667, 0.2372], ["C", 0.3333, 0.5, 0.2372], ["C", 0.5, 0.8333, 0.2372], ["C", 0.5, 0.3333, 0.2372], ["C", 0.6667, 0.6667, 0.2372], ["C", 0.8333, 0.0, 0.2372], ["C", 0.6667, 0.1667, 0.2372], ["C", 0.8333, 0.5, 0.2372], ["C", 0.0, 0.8333, 0.2372], ["C", 0.0, 0.3333, 0.2372], ["H", 0.1667, 0.6667, 0.2609], ["H", 0.3333, 0.0, 0.2609], ["H", 0.1667, 0.1667, 0.2609], ["H", 0.3333, 0.5, 0.2609], ["H", 0.5, 0.8333, 0.2609], ["H", 0.5, 0.3333, 0.2609], ["H", 0.6667, 0.6667, 0.2609], ["H", 0.8333, 0.0, 0.2609], ["H", 0.6667, 0.1667, 0.2609], ["H", 0.8333, 0.5, 0.2609], ["H", 0.0, 0.8333, 0.2609], ["H", 0.0, 0.3333, 0.2609], ["O", 0.3972, 0.5403, 0.698], ["O", 0.6939, 0.4821, 0.9086], ["O", 0.7075, 0.6522, 0.6952], ["Ti", 0.6857, 0.4901, 0.6695], ["O", 0.156, 0.9318, 0.7527], ["O", 0.9257, 0.6424, 0.7328], ["O", 0.9999, 0.9007, 0.6956], ["O", 0.3436, 0.1703, 0.963], ["O", 0.6766, 0.8456, 0.6441], ["O", 0.6627, 0.9562, 0.9063], ["Ti", 0.5495, 0.4896, 0.8903], ["Ti", 0.336, 0.6725, 0.718], ["O", 0.8225, 0.4531, 0.6868], ["O", 0.3281, 0.669, 0.6427], ["Ti", 0.66, 0.1702, 0.9425], ["O", 0.1962, 0.7842, 0.8564], ["Ga", 0.1011, 0.7397, 0.8204], ["Ga", 0.9884, 0.0386, 0.7771], ["O", 0.3257, 0.1649, 0.6439], ["O", 0.4839, 0.1061, 0.7635], ["O", 0.5179, 0.3483, 0.6874], ["O", 0.2789, 0.8972, 0.8045], ["Ga", 0.9091, 0.1457, 0.8223], ["O", 0.1885, 0.9942, 0.9122], ["Ti", 0.9852, 0.8271, 0.7337], ["Ti", 0.6717, 0.0868, 0.8824], ["O", 0.6035, 0.5292, 0.8495], ["O", 0.4121, 0.6692, 0.8456], ["O", 0.5209, 0.8529, 0.7988], ["Ti", 0.3928, 0.8145, 0.8281], ["O", 0.9789, 0.4802, 0.9655], ["O", 0.6313, 0.6666, 0.8023], ["Ti", 0.5645, 0.3042, 0.7683], ["O", 0.5156, 0.1341, 0.9103], ["O", 0.9233, 0.706, 0.8168], ["Ti", 0.8193, 0.8405, 0.6723], ["O", 0.3536, 0.2384, 0.7928], ["O", 0.3261, 0.4854, 0.7945], ["O", 0.6561, 0.3304, 0.6424], ["Ti", 0.9999, 0.3622, 0.9391], ["O", 0.9972, 0.9903, 0.6455], ["Ga", 0.6879, 0.8134, 0.9239], ["O", 0.1108, 0.5162, 0.9177], ["Ti", 0.3594, 0.1618, 0.9234], ["O", 0.0603, 0.0906, 0.8167], ["Ti", 0.8929, 0.4553, 0.7289], ["O", 0.4891, 0.4154, 0.7479], ["Ga", 0.3059, 0.3483, 0.7657], ["O", 0.823, 0.1817, 0.9644], ["O", 0.1111, 0.1926, 0.7538], ["Ti", 0.3219, 0.9327, 0.7649], ["O", 0.6636, 0.3999, 0.8002], ["O", 0.0139, 0.9936, 0.9639], ["Ga", 0.107, 0.2975, 0.7192], ["O", 0.1992, 0.2345, 0.6931], ["O", 0.8129, 0.664, 0.6441], ["Ti", 0.1362, 0.4779, 0.786], ["O", 0.1572, 0.8185, 0.6441], ["O", 0.0096, 0.4975, 0.6436], ["O", 0.1906, 0.6347, 0.8102], ["O", 0.8698, 0.8339, 0.9153], ["O", 0.5268, 0.4975, 0.9637], ["Ti", 0.0211, 0.8754, 0.9373], ["Ga", 0.8852, 0.3335, 0.6687], ["Ga", 0.2215, 0.6938, 0.937], ["O", 0.6738, 0.8338, 0.963], ["O", 0.3197, 0.0441, 0.6917], ["O", 0.3209, 0.3617, 0.8465], ["O", 0.3142, 0.8312, 0.9097], ["O", 0.5633, 0.7232, 0.7455], ["O", 0.1254, 0.3272, 0.9621], ["O", 0.1858, 0.3513, 0.6436], ["Ga", 0.7351, 0.5766, 0.8177], ["O", 0.9598, 0.3259, 0.7059], ["Ga", 0.6888, 0.5102, 0.9475], ["O", 0.3212, 0.7754, 0.7494], ["Ga", 0.163, 0.0566, 0.6742], ["O", 0.8019, 0.2434, 0.9121], ["O", 0.5228, 0.018, 0.9642], ["Ti", 0.3101, 0.9335, 0.8794], ["O", 0.5064, 0.4925, 0.6435], ["O", 0.8115, 0.019, 0.791], ["O", 0.8264, 0.1744, 0.6449], ["O", 0.5587, 0.6451, 0.9055], ["Ga", 0.5522, 0.5737, 0.7219], ["Ga", 0.3406, 0.3945, 0.6688], ["O", 0.714, 0.3527, 0.7427], ["O", 0.1433, 0.8031, 0.9612], ["Ti", 0.6559, 0.8173, 0.7791], ["Ti", 0.4406, 0.5368, 0.8282], ["O", 0.4845, 0.9646, 0.8582], ["O", 0.2297, 0.4601, 0.7435], ["O", 0.6275, 0.1315, 0.6906], ["O", 0.5023, 0.0083, 0.644], ["O", 0.3896, 0.3218, 0.9059], ["O", 0.0224, 0.3271, 0.8083], ["O", 0.3321, 0.6714, 0.9637], ["O", 0.4706, 0.8295, 0.6955], ["O", 0.0015, 0.4718, 0.7607], ["Ti", 0.2611, 0.1855, 0.8294], ["Ti", 0.6161, 0.9668, 0.6751], ["O", 0.3017, 0.0884, 0.8558], ["O", 0.6689, 0.3306, 0.9642], ["O", 0.1725, 0.63, 0.6989], ["O", 0.8467, 0.671, 0.9638], ["Ti", 0.4831, 0.1589, 0.6735], ["Ga", 0.1745, 0.6697, 0.6599], ["O", 0.867, 0.8616, 0.7586], ["O", 0.7717, 0.9504, 0.6928], ["O", 0.8, 0.1193, 0.8544]]}, "definitions": "The barrier for holes is the channel's valence edge less the insulator's, and that for electrons is the insulator's conduction edge less the channel's. By our own rule, the glass's valence edge passes over one filled level for every 20 anions, which in oxides usually puts it 0.2 to 0.7 eV under the highest, and with nitrogen can put it further. Its conduction edge passes over up to as many empty levels that are spread over fewer than ten atoms.", "run_times": ["r²SCAN and HSE06 on the channel's crystal (8 atoms): 8 s on 16 vCPUs (Intel Xeon).", "melt, quench and vibrations of the glass with PET-MAD, 6 runs (112 atoms): 2,426 to 2,593 s each on 4 vCPUs (AMD EPYC).", "r²SCAN relaxation of the glass in the DFT code, 6 runs (112 atoms): 169 to 519 s each on 16 vCPUs (AMD EPYC).", "levels of the glass in the DFT code, once with HSE06 and twice with dielectric-dependent PBE0, 6 runs (112 atoms): 354 to 638 s each on 16 vCPUs (AMD EPYC).", "melt and quench of the insulator on the channel with PET-MAD, 10 runs (278 atoms): 991 to 1,732 s each on 16 vCPUs (AMD EPYC, Intel Xeon).", "r²SCAN relaxation of the stack in the DFT code, 10 runs (374 atoms): 245 to 573 s each on 16 vCPUs (Intel Xeon)."]}